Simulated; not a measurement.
{"formula": "V2O3(OH)2", "space_group": "C2/m", "property": "surface energy and band edges", "of": {"face": "(0 0 1)", "termination": "H, with O at 0.98 Å beneath it as cut"}, "method": {"name": "r²SCAN+U+rVV10 (U = 1 eV on V) on a slab, with HSE06 for the band edges that are marked so", "program": "dft", "known_error": "Magnets with a gap are untested, and on ten faces of other crystals ionisation energies were on average 0.8 eV too low in r²SCAN and 0.4 eV off in HSE06, and up to 1.7 and 1.1 too low. No slab in those tests had a U."}, "notes": ["The slab was started in the crystal's magnetic order, and no other was tried at the face.", "Layers, chains or molecules can stay where the learned potential left them, with forces under the limit, so the outer atoms' moves are unsure.", "The moments are sizes, for each element's outermost atoms, however deep those lie. Each is within a sphere whose radius is about 0.4 of its atom's shortest bond, so a change in that bond at the face changes the value by that alone.", "The cut isn't flat, but goes round some atoms.", "The cut breaks only long contacts, 11.5 O–H (1.60 Å) per nm², for the two new faces together.", "In the slab's middle, the orbitals that have a U started from the crystal's own filling. Near its faces they went on from a thinner slab's, which had started from that too. The free atoms were slightly shaken. The outer ions' other fillings weren't searched, and one may lie lower.", "The slab is bare and stoichiometric. A learned potential (PET-OMat) chose its cut and starting positions, from which r²SCAN+U+rVV10 relaxed it, with its middle held. A reconstruction may have been missed.", "The remaining notes are on the crystal's structure and ground state.", "r²SCAN+U+rVV10 can choose the wrong magnetic order, or give one to a crystal that really has none.", "A U can give moments to a compound with one d electron that really has none, as it does the metal SrVO₃, and VO₂, whose ions really pair."], "caution": "Some of these results are doubtful; see the notes after them.", "values": {"surface_energy_J_per_m2": 0.51, "ionisation_energy_eV": 4.66, "electron_affinity_eV": 3.84, "ionisation_energy_hse06_eV": 5.69, "electron_affinity_hse06_eV": 3.39, "gap_at_face_eV": 0.81, "tensile_surface_stress_averaged_over_directions_N_per_m": -0.4, "outer_atoms_move_out_from_slab_middle_A": {"H": -0.15}, "moment_within_spheres_of_topmost_atoms_μB": {"V": 0.8}, "their_moment_within_spheres_in_the_crystal_μB": {"V": 0.79}}, "structure": {"cell": {"a": 11.591, "b": 2.995, "c": 4.919, "beta": 92.39}, "sites": [["V", "4i", 0.1441, 0, 0.8905], ["O", "2a", 0, 0, 0], ["O", "4i", 0.3116, 0, 0.8629], ["O", "4i", 0.3698, 0, 0.3604], ["H", "4i", 0.3558, 0, 0.5601]], "relaxed_in": "r²SCAN+U+rVV10 (U = 1 eV on V)", "starting_structure": "a calculated one from the Materials Project", "slab": {"atoms": 45, "thickness_A": 24.6, "surface_cell": {"a": 2.99, "b": 5.99, "gamma": 75.5}}}, "ground_state": {"method": "r²SCAN+U+rVV10", "program": "dft", "energy_above_hull_meV_per_atom": 46, "magnetic_order": "ferromagnetic", "kind_of_order_is_decided_in_this_method": false}, "notes_on_the_results": {"notes": ["In HSE06 the crystal and the slab may have their open shells in different states, so its band edges are less sure.", "The remaining notes are on the crystal's structure and ground state.", "The magnetic order is undecided, since the lowest states are too close to rank with confidence.", "The gap depends on the order: in r²SCAN+U+rVV10 and on the same k-points, another state, with opposed spins and no net moment, has a gap that is 0.11 eV wider."]}, "run_times": {"this_property": ["The learned potential PET-OMat, first guess at the structure, which DFT may not use (9 atoms): 12 s on 4 vCPUs (AMD EPYC).", "The learned potential PET-OMat, screening and relaxations of candidate slabs, 3 runs (at most 96 atoms): from 89 s (1 face) to 9.2 min (14 faces) on 16 vCPUs (AMD EPYC), summing to 13 min.", "r²SCAN+U+rVV10 relaxation in a fixed cell, 11 runs (spin-polarised): from 20 s (9 atoms, 350 k-points, 6 steps) to 7.0 min (54 atoms, 12 k-points, cell with vacuum, 23 steps) on 16 vCPUs (AMD EPYC), summing to 23 min.", "r²SCAN+U+rVV10 single point, 13 runs (spin-polarised): from 10 s (9 atoms, 360 k-points) to 2.4 min (90 atoms, 20 k-points, cell with vacuum) on 16 vCPUs (AMD EPYC), summing to 8.7 min.", "r²SCAN+U+rVV10 single point with band energies, 4 runs (spin-polarised): from 8 s (9 atoms, 270 k-points, bands at 1 k-point) to 4.6 min (90 atoms, 20 k-points, bands at 29 k-points, cell with vacuum) on 16 vCPUs (AMD EPYC), summing to 8.2 min.", "r²SCAN+U+rVV10 single point with band energies (9 atoms, 135 k-points, bands at 1 k-point, spin-polarised): 10 s on 4 vCPUs (AMD EPYC).", "HSE06 single point with band energies (9 atoms, 135 k-points, bands at 9 k-points, spin-polarised): 43 s on 16 vCPUs (AMD EPYC).", "HSE06 single point, 2 runs (spin-polarised, cell with vacuum): 19 min (27 atoms, 18 k-points) and 2.0 h (54 atoms, 9 k-points) on 16 vCPUs (AMD EPYC).", "Together these used 51 vCPU-hours.", "These runs were for 4 cuts of its faces together."]}}